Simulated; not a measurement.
{"molecule": "IrMe(CO)2", "what": "How dicarbonyl(methyl)iridium ionises, takes up an electron and breaks into ions, in the gas", "formula": "C3H3IrO2", "ligands": {"Me": "methyl", "CO": "carbonyl"}, "about": "Each species is calculated as one molecule in vacuum, in its lowest form found. Molecules are chosen to fill series, and some have never been made.", "series": ["The ions of MMe(CO)2, in the gas", "The ions of Ir(CO)2X, in the gas", "The ions of IrMe(CO)ₙ, in the gas", "Ions by the loss of Me from MMe(CO)2, in the gas", "Ions by the loss of X from Ir(CO)2X, in the gas", "Ions by the loss of Me from IrMe(CO)ₙ, in the gas", "Ions by the loss of CO from MMe(CO)2, in the gas", "Ions by the loss of CO from Ir(CO)2X, in the gas", "Ions by the loss of CO from IrMe(CO)ₙ, in the gas"], "method": {"program": "PySCF 2.15.1, with density fitting. Our own code converges most of its orbitals, by direct minimisation, moves the atoms, and does some of its sums in a faster order.", "structures": "Relaxed in ωB97X-D3(BJ) and def2-TZVP (def2-SVP on C and H past 12 atoms), with core potentials beyond Kr, and with diffuse s and p functions for an anion. Differences of its forces gave the harmonic vibrations. Hirshfeld's charges and spins rest on spherical, spin-restricted Hartree–Fock atoms in their ground configurations, with fractional fillings.", "search": "A neutral's shapes, conformers and spins were searched with the learned potential OrbMol-v2, and then with DFT. Each ion was relaxed in its likely spins, first in def2-SVP, from the neutral's structure, from forms that the potential proposed and, with up to 8 atoms, from stretched and bent ones. It's the lowest form that any start reached, even if its bonds changed. Other isomers weren't searched for, and may lie lower.", "energies": "Differences of single points on those structures, with all electrons and scalar relativity (X2C), in x2c-TZVPPall with diffuse s, p and d functions (on H, x2c-TZVPall with a diffuse s). Each electronic state is the lowest found in ωB97X-D3(BJ), and the other methods start from it. Open shells are unrestricted, and so is a singlet where that was found to lower it. The main method is ωB97M-V, whose VV10 term is added after convergence, and B2GP-PLYP is a double hybrid. Each species has the spin that is lowest in ωB97M-V, unless all three other functionals put another lower. PBE0, and r²SCAN more so, tend to spread a hole or an extra electron too widely, which makes such ions too stable. An anion counts only if it holds its electron, in ωB97M-V and at its own structure, since the energy of one that doesn't depends on the basis.", "CCSD(T)": "On BHandHLYP's determinant of the same state, in x2c-QZVPPall with diffuse s to f functions (on H, x2c-TZVPPall with diffuse s and p). The empty orbitals are cut to the natural ones with fillings over about 10⁻⁴, and MP2 adds the rest. The valence is correlated, with the outer core of groups 1 to 12 and the filled d shell of groups 13 and 14. It isn't extrapolated to a complete basis.", "shared_terms": "Every method's value includes the same spin–orbit shift, from two-component X2C with Boettger's screening, in a split-valence basis, with 30% exact and 70% non-collinear Slater exchange, whose spin part is scaled where a transition metal's spin would otherwise change. In tests that scaling itself lowered a state by up to 0.14 eV (2% of an ionisation energy), and which states had it isn't recorded. The shift can also miss much of a degenerate level's lowering, which matters most in small radicals of heavy metals. Adiabatic values and thresholds are for 0 K, with the same unscaled zero-point energies. Vertical ones have none. An affinity is positive where the anion lies below the neutral.", "neutrals_whose_search_was_refined_in_PBE0-D3(BJ)_in_dft": ["Ir(CO)2", "CH3", "CO"]}, "checks_against_measurements": ["On 24 measured vertical ionisation energies of transition metals' compounds (d⁰ and d¹⁰ halides and oxides, metallocenes and two carbonyls), ωB97M-V is off by a mean of 0.22 eV (2.3%), which passes the limit of 5% that was set beforehand, as do its trends. It had no case like this one, so this counts as unchecked.", "On 23 measured adiabatic ionisation energies of transition metals' compounds (small oxides, carbonyls, Cp compounds and three monofluorides), ωB97M-V is off by a mean of 0.22 eV (2.9%), which passes the limit of 5% that was set beforehand, as do its trends. It had no case like this one, so this counts as unchecked.", "On 36 measured adiabatic electron affinities of transition metals' compounds (mostly oxides and carbonyls, with only two halides), ωB97M-V is off by a mean of 0.20 eV (9.8%), which passes the limit of 12% that was set beforehand, as do its trends. It had no case like this one, so this counts as unchecked.", "On 14 measured vertical detachment energies (two thirds of them of metal halides' closed-shell anions), ωB97M-V is off by a mean of 0.13 eV (2.7%), but that is too few to judge. It gave no value for 1 more. Its mean signed error is -2.0%, and its largest is 0.22 eV. Its differences between related molecules are 17% off, and 5 of the 5 that are clearly not zero have the right sign. The other methods' mean errors are PBE0-D3(BJ) 11.1% on 14, r²SCAN-D4 15.0% on 14, B2GP-PLYP-D3(BJ) 5.4% on 14, CCSD(T) 1.2% on 14.", "On 16 measured thresholds of dissociative ionisation (of halomethanes, three hydrides and three carbonyls), ωB97M-V is off by a mean of 0.25 eV (2.1%), which passes the limit of 3% that was set beforehand, as do its trends. It had no case like this one, so this counts as unchecked.", "Vertical affinities and the other thresholds have no check of their own."], "check_of_the_search": "120 of these molecules, of up to 25 atoms, were drawn at random and calculated again from other starts, with twice the search. Of 63 main-group ones, 59 kept their ionisation energies and adiabatic affinity within 0.05 eV (about 0.5% of an ionisation energy), and in 1 a value changed by over 0.2 eV or only one search found the ion. Of 57 with a transition metal, 54 kept their ionisation energies and adiabatic affinity within 0.05 eV (about 0.5% of an ionisation energy), and in none a value changed by over 0.2 eV or only one search found the ion.", "check_in_a_second_code": "Psi4 1.11 repeated ωB97M-V's single points for 56 small molecules drawn at random, from its own first guess and with no search for the electronic state. Of 99 adiabatic ionisation energies and affinities, 88 agree within 0.02 eV (about 0.2% of an ionisation energy, or 1% of an affinity), and 9 differ by over 0.1 eV. In 8 of those Psi4's total energies are the higher, as they would be if it stopped in a higher state. The median difference is 0.3 meV. ", "doubts": ["Some of these results are doubtful; see the notes after them."], "ionisation": {"vertical_ionisation_energy": {"eV": {"ωB97M-V": 8.61, "PBE0-D3(BJ)": 8.69, "r²SCAN-D4": 8.74, "B2GP-PLYP-D3(BJ)": 8.91, "CCSD(T)": 8.84}, "agreement": "They agree on its sign, and span 0.30 eV (3% of ωB97M-V's).", "of_which_eV": {"spin–orbit": -0.13}}, "adiabatic_ionisation_energy": {"eV": {"ωB97M-V": 7.89, "PBE0-D3(BJ)": 8.12, "r²SCAN-D4": 8.27, "B2GP-PLYP-D3(BJ)": 8.23, "CCSD(T)": 8.1}, "agreement": "They agree on its sign, and span 0.38 eV (5% of ωB97M-V's).", "of_which_eV": {"zero-point": 0.04, "spin–orbit": -0.19}}, "the_ion's_relaxation_from_the_neutral's_structure_in_ωB97M-V_eV": -0.7, "the_orbital_that_is_emptied_in_ωB97M-V": {"percent_on": {"Ir 5d": 75, "Ir 6s": 19, "C 2p": 5}, "rms_radius_Å": 1.3, "without_that_electron_it_is_a": "doublet"}}, "attachment": {"vertical_electron_affinity": {"eV": {"ωB97M-V": 1.25, "PBE0-D3(BJ)": 1.34, "r²SCAN-D4": 1.41, "B2GP-PLYP-D3(BJ)": 1.42, "CCSD(T)": 1.36}, "agreement": "They agree on its sign, and span 0.17 eV (14% of ωB97M-V's).", "of_which_eV": {"spin–orbit": 0.02}}, "adiabatic_electron_affinity": {"eV": {"ωB97M-V": 1.57, "PBE0-D3(BJ)": 1.67, "r²SCAN-D4": 1.78, "B2GP-PLYP-D3(BJ)": 1.77, "CCSD(T)": 1.72}, "agreement": "They agree on its sign, and span 0.21 eV (13% of ωB97M-V's).", "of_which_eV": {"zero-point": 0.05, "spin–orbit": 0.01}}, "anion's_vertical_detachment_energy": {"eV": {"ωB97M-V": 1.93, "PBE0-D3(BJ)": 2.01, "r²SCAN-D4": 2.07, "B2GP-PLYP-D3(BJ)": 2.11, "CCSD(T)": 2.04}, "agreement": "They agree on its sign, and span 0.18 eV (9% of ωB97M-V's).", "of_which_eV": {"spin–orbit": 0.0}}, "the_ion's_relaxation_from_the_neutral's_structure_in_ωB97M-V_eV": -0.28, "the_extra_electron's_orbital_in_the_relaxed_anion_in_ωB97M-V": {"percent_on": {"Ir 5d": 30, "C 2p": 24, "C 2s": 14, "Ir 6s": 9, "O 2p": 8, "beyond the free atoms' filled and partly filled shells": 13}, "rms_radius_Å": 1.9, "without_that_electron_it_is_a": "singlet"}}, "breaking": {"a_threshold_is": "The least energy that an electron has to bring, for two parts at rest in their lowest forms. An ion can appear later than that, since no barrier or rate of breaking is calculated, and attachment happens only at the molecule's resonances, which aren't calculated either. A negative threshold means that the step gives out energy. To break a bond into neutrals or an ion pair, an electron usually has to excite the molecule first, which can take several eV more than the energy given. Only the breaks that are listed were calculated, and another, such as one within a ligand or the loss of H2 or HX, may need less.", "breaks": [{"parts": [{"species": "Ir(CO)2", "name": "dicarbonyliridium", "spins": {"Ir(CO)2": "doublet", "Ir(CO)2⁺": "singlet", "Ir(CO)2⁻": "singlet"}, "in_ωB97M-V_eV": {"adiabatic ionisation energy": 8.48, "adiabatic electron affinity": 1.62}}, {"species": "CH3", "name": "methyl radical", "spins": {"CH3": "doublet", "CH3⁺": "singlet", "CH3⁻": "singlet"}, "in_ωB97M-V_eV": {"adiabatic ionisation energy": 9.74, "adiabatic electron affinity": 0.05}}], "thresholds": [{"bond dissociation energy at 0 K": "IrMe(CO)2 → Ir(CO)2 + CH3", "eV": {"ωB97M-V": 2.24, "PBE0-D3(BJ)": 2.39, "r²SCAN-D4": 2.37, "B2GP-PLYP-D3(BJ)": 2.39, "CCSD(T)": 2.36}, "agreement": "They agree on its sign, and span 0.15 eV (7% of ωB97M-V's).", "of_which_eV": {"zero-point": -0.17, "spin–orbit": -0.25}}, {"dissociative ionisation": "e⁻ + IrMe(CO)2 → Ir(CO)2⁺ + CH3 + 2 e⁻", "eV": {"ωB97M-V": 10.73, "PBE0-D3(BJ)": 10.84, "r²SCAN-D4": 10.88, "B2GP-PLYP-D3(BJ)": 10.91, "CCSD(T)": 10.8}, "agreement": "They agree on its sign, and span 0.18 eV (2% of ωB97M-V's).", "of_which_eV": {"zero-point": -0.14, "spin–orbit": 0.02}, "dissociation_energy_of_IrMe(CO)2⁺_into_these_in_ωB97M-V_eV": 2.84}, {"dissociative ionisation": "e⁻ + IrMe(CO)2 → Ir(CO)2 + CH3⁺ + 2 e⁻", "eV": {"ωB97M-V": 11.98, "PBE0-D3(BJ)": 12.38, "r²SCAN-D4": 12.53, "B2GP-PLYP-D3(BJ)": 12.17, "CCSD(T)": 12.17}, "agreement": "They agree on its sign, and span 0.55 eV (5% of ωB97M-V's).", "of_which_eV": {"zero-point": -0.13, "spin–orbit": -0.25}, "dissociation_energy_of_IrMe(CO)2⁺_into_these_in_ωB97M-V_eV": 4.09}, {"dissociative attachment": "e⁻ + IrMe(CO)2 → Ir(CO)2⁻ + CH3", "eV": {"ωB97M-V": 0.62, "PBE0-D3(BJ)": 0.35, "r²SCAN-D4": 0.12, "B2GP-PLYP-D3(BJ)": 0.02, "CCSD(T)": 0.21}, "agreement": "They leave its sign open, as one is within 0.05 eV of zero, and span 0.60 eV (97% of ωB97M-V's).", "of_which_eV": {"zero-point": -0.18, "spin–orbit": 0.04}, "dissociation_energy_of_IrMe(CO)2⁻_into_these_in_ωB97M-V_eV": 2.19}, {"dissociative attachment": "e⁻ + IrMe(CO)2 → Ir(CO)2 + CH3⁻", "eV": {"ωB97M-V": 2.19, "PBE0-D3(BJ)": 2.46, "r²SCAN-D4": 2.5, "B2GP-PLYP-D3(BJ)": 2.44, "CCSD(T)": 2.31}, "agreement": "They agree on its sign, and span 0.31 eV (14% of ωB97M-V's).", "of_which_eV": {"zero-point": -0.2, "spin–orbit": -0.25}, "dissociation_energy_of_IrMe(CO)2⁻_into_these_in_ωB97M-V_eV": 3.76}, {"ion pair": "e⁻ + IrMe(CO)2 → Ir(CO)2⁻ + CH3⁺ + e⁻", "eV": {"ωB97M-V": 10.36, "PBE0-D3(BJ)": 10.34, "r²SCAN-D4": 10.27, "B2GP-PLYP-D3(BJ)": 9.8, "CCSD(T)": 10.02}, "agreement": "They agree on its sign, and span 0.56 eV (5% of ωB97M-V's).", "of_which_eV": {"zero-point": -0.14, "spin–orbit": 0.04}}]}, {"parts": [{"species": "IrMe(CO)", "name": "carbonyl(methyl)iridium", "spins": {"IrMe(CO)": "singlet", "IrMe(CO)⁺": "doublet", "IrMe(CO)⁻": "doublet"}, "in_ωB97M-V_eV": {"adiabatic ionisation energy": 7.79, "adiabatic electron affinity": 2.24}}, {"species": "CO", "name": "carbon monoxide", "spins": {"CO": "singlet", "CO⁺": "doublet"}, "in_ωB97M-V_eV": {"adiabatic ionisation energy": 14.21}, "notes": ["No form of CO⁻ was found that holds its electron and lies less than 1 eV above CO, in ωB97X-D3(BJ) and without zero-point energy."]}], "thresholds": [{"bond dissociation energy at 0 K": "IrMe(CO)2 → IrMe(CO) + CO", "eV": {"ωB97M-V": 1.97, "PBE0-D3(BJ)": 2.19, "r²SCAN-D4": 2.28, "B2GP-PLYP-D3(BJ)": 2.06, "CCSD(T)": 1.89}, "agreement": "They agree on its sign, and span 0.39 eV (20% of ωB97M-V's).", "of_which_eV": {"zero-point": -0.08, "spin–orbit": 0.03}}, {"dissociative ionisation": "e⁻ + IrMe(CO)2 → IrMe(CO)⁺ + CO + 2 e⁻", "eV": {"ωB97M-V": 9.75, "PBE0-D3(BJ)": 10.12, "r²SCAN-D4": 10.32, "B2GP-PLYP-D3(BJ)": 10.2, "CCSD(T)": 9.98}, "agreement": "They agree on its sign, and span 0.57 eV (6% of ωB97M-V's).", "of_which_eV": {"zero-point": -0.07, "spin–orbit": -0.19}, "dissociation_energy_of_IrMe(CO)2⁺_into_these_in_ωB97M-V_eV": 1.86}, {"dissociative ionisation": "e⁻ + IrMe(CO)2 → IrMe(CO) + CO⁺ + 2 e⁻", "eV": {"ωB97M-V": 16.18, "PBE0-D3(BJ)": 16.16, "r²SCAN-D4": 16.11, "B2GP-PLYP-D3(BJ)": 16.09, "CCSD(T)": 15.89}, "agreement": "They agree on its sign, and span 0.29 eV (2% of ωB97M-V's).", "of_which_eV": {"zero-point": -0.07, "spin–orbit": 0.03}, "dissociation_energy_of_IrMe(CO)2⁺_into_these_in_ωB97M-V_eV": 8.29}, {"dissociative attachment": "e⁻ + IrMe(CO)2 → IrMe(CO)⁻ + CO", "eV": {"ωB97M-V": -0.27, "PBE0-D3(BJ)": 0.1, "r²SCAN-D4": 0.21, "B2GP-PLYP-D3(BJ)": -0.08, "CCSD(T)": -0.28}, "agreement": "They disagree on its sign, and span 0.49 eV (181% of ωB97M-V's).", "of_which_eV": {"zero-point": -0.14, "spin–orbit": -0.27}, "dissociation_energy_of_IrMe(CO)2⁻_into_these_in_ωB97M-V_eV": 1.3}, {"ion pair": "e⁻ + IrMe(CO)2 → IrMe(CO)⁻ + CO⁺ + e⁻", "eV": {"ωB97M-V": 13.94, "PBE0-D3(BJ)": 14.08, "r²SCAN-D4": 14.05, "B2GP-PLYP-D3(BJ)": 13.94, "CCSD(T)": 13.72}, "agreement": "They agree on its sign, and span 0.36 eV (3% of ωB97M-V's).", "of_which_eV": {"zero-point": -0.14, "spin–orbit": -0.27}}]}], "notes": ["In ωB97M-V the lowest dissociative ionisation here is e⁻ + IrMe(CO)2 → IrMe(CO)⁺ + CO + 2 e⁻, at 9.75 eV. It's the lowest in the other methods too.", "In ωB97M-V the lowest dissociative attachment here is e⁻ + IrMe(CO)2 → IrMe(CO)⁻ + CO, at -0.27 eV. Another is lower in r²SCAN-D4."]}, "structures": [{"species": "IrMe(CO)2", "spin": "singlet", "spins_relaxed": ["singlet", "triplet"], "starts_relaxed": {"by the learned potential": 22, "by DFT": 2}, "in_ωB97X-D3(BJ)": {"parts": [{"part": "Ir", "count": 1, "Hirshfeld_charge_e": 0.15}, {"part": "Me", "count": 1, "distances_Å": {"Ir–C": 2.062}, "Hirshfeld_charge_e": -0.16}, {"part": "CO", "count": 1, "distances_Å": {"Ir–C": 1.925}, "Hirshfeld_charge_e": -0.01}, {"part": "CO", "count": 1, "distances_Å": {"Ir–C": 1.788}, "Hirshfeld_charge_e": 0.01}], "angles_degrees": {"C–Ir–C": [91, 98, 171]}, "zero_point_energy_eV": 1.425, "atoms_Å": "Ir 0.000 0.000 0.000; C 0.836 -1.005 -1.595; H -0.003 -1.031 -2.321; H 1.670 -0.500 -2.089; H 1.123 -2.042 -1.401; C -1.033 0.950 1.318; O -1.644 1.512 2.097; C 1.427 -0.016 1.077; O 2.347 -0.031 1.757"}}, {"species": "IrMe(CO)2⁺", "spin": "doublet", "⟨S²⟩_in_ωB97M-V": 0.75, "spins_relaxed": ["doublet", "quartet"], "starts_relaxed": {"by the learned potential": 21, "by DFT": 3}, "in_ωB97X-D3(BJ)": {"parts": [{"part": "Ir", "count": 1, "Hirshfeld_charge_e": 0.44, "Hirshfeld_spin": 0.98}, {"part": "Me", "count": 1, "distances_Å": {"Ir–C": 2.057}, "Hirshfeld_charge_e": 0.09, "Hirshfeld_spin": 0.0}, {"part": "CO", "count": 2, "distances_Å": {"Ir–C": 1.981}, "Hirshfeld_charge_e": 0.23, "Hirshfeld_spin": 0.01}], "angles_degrees": {"C–Ir–C": [89, 178]}, "zero_point_energy_eV": 1.46, "atoms_Å": "Ir 0.000 0.000 0.000; C -0.006 -0.841 -1.877; H -0.754 -0.361 -2.506; H 0.976 -0.751 -2.336; H -0.259 -1.896 -1.728; C -1.927 0.407 -0.219; O -3.015 0.624 -0.370; C 1.924 -0.444 0.151; O 3.011 -0.708 0.208"}}, {"species": "IrMe(CO)2⁻", "spin": "doublet", "⟨S²⟩_in_ωB97M-V": 0.76, "starts_relaxed": {"by the learned potential": 17, "by DFT": 3}, "in_ωB97X-D3(BJ)": {"parts": [{"part": "Ir", "count": 1, "Hirshfeld_charge_e": -0.15, "Hirshfeld_spin": 0.61}, {"part": "Me", "count": 1, "distances_Å": {"Ir–C": 2.148}, "Hirshfeld_charge_e": -0.35, "Hirshfeld_spin": 0.07}, {"part": "CO", "count": 1, "distances_Å": {"Ir–C": 1.861}, "Hirshfeld_charge_e": -0.28, "Hirshfeld_spin": 0.22}, {"part": "CO", "count": 1, "distances_Å": {"Ir–C": 1.824}, "Hirshfeld_charge_e": -0.22, "Hirshfeld_spin": 0.1}], "angles_degrees": {"C–Ir–C": [98, 102, 161]}, "zero_point_energy_eV": 1.376, "atoms_Å": "Ir 0.000 0.000 0.000; C 0.329 -0.661 2.018; H -0.338 -0.148 2.724; H 0.159 -1.740 2.141; H 1.356 -0.457 2.350; C -0.421 -0.034 -1.812; O -0.676 -0.004 -2.949; C 0.384 1.779 0.126; O 0.601 2.922 0.070"}}], "notes_on_the_results": {"doubts": ["ωB97M-V is 0.41 eV from CCSD(T) for e⁻ + IrMe(CO)2 → Ir(CO)2⁻ + CH3, so the main value is unsure.", "The triplet of Ir(CO)2⁺ lies too close to its singlet to be sure of its spin."]}, "run_times": ["search over shapes, conformers and spins, with the learned potential OrbMol-v2, 2 runs (7 to 9 atoms): 28 to 33 s each on 4 vCPUs (AMD EPYC).", "ωB97X-D3(BJ) relaxations of a neutral species, with its vibrations, and its single points in four functionals and with spin–orbit coupling, and its ions at that structure, its Hartree–Fock orbitals and its dipole in small fields, in PySCF (9 atoms): 954 s on 8 vCPUs (AMD EPYC).", "CCSD(T) in a quadruple-zeta basis, in PySCF, 18 runs (5 to 9 atoms): 138 to 3,574 s each on 16 vCPUs (AMD EPYC, Intel Xeon).", "search over the ions' shapes, conformers and spins, with the learned potential OrbMol-v2, 4 runs (4 to 9 atoms): 24 to 39 s each on 4 vCPUs (AMD EPYC, Intel Xeon).", "ωB97X-D3(BJ) relaxations of a cation, with its vibrations, and its single points in four functionals and with spin–orbit coupling, in PySCF (9 atoms): 562 s on 8 vCPUs (AMD EPYC).", "ωB97X-D3(BJ) relaxations of an anion, with its vibrations, and its single points in four functionals and with spin–orbit coupling, in PySCF (9 atoms): 732 s on 8 vCPUs (AMD EPYC).", "ωB97X-D3(BJ) relaxations of a neutral species, with its vibrations, and its single points in four functionals and with spin–orbit coupling, and its ions at that structure, its Hartree–Fock orbitals and its dipole in small fields, in PySCF, 4 runs (2 to 7 atoms): 21 to 973 s each on 4 vCPUs (AMD EPYC, Intel Xeon).", "ωB97X-D3(BJ) relaxations of a cation, with its vibrations, and its single points in four functionals and with spin–orbit coupling, in PySCF, 4 runs (2 to 7 atoms): 17 to 709 s each on 4 vCPUs (AMD EPYC).", "ωB97X-D3(BJ) relaxations of an anion, with its vibrations, and its single points in four functionals and with spin–orbit coupling, in PySCF, 3 runs (4 to 7 atoms): 29 to 1,056 s each on 4 vCPUs (AMD EPYC).", "CCSD(T) in a quadruple-zeta basis, in PySCF, 5 runs (2 to 4 atoms): 7 to 14 s each on 4 vCPUs (AMD EPYC).", "ωB97X-D3(BJ) relaxations of an anion, in PySCF (2 atoms): 14 s on 4 vCPUs (AMD EPYC)."]}